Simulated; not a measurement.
{"formula": "Sr3Zn4Al4", "space_group": "I-43m", "property": "electric field gradients and quadrupole couplings", "method": {"name": "r²SCAN", "program": "dft", "known_error": "In our tests on 74 crystals, 83 quadrupole couplings of various elements lay typically 10% from the measured ones, and within 25% four times in five, though small ones can be far off."}, "notes": ["The gradients are for atoms at rest. Vzz is the tensor's principal value of largest size. A coupling is the size of eQVzz/h, for the isotope's tabulated quadrupole moment Q (Stone, IAEA, INDC(NDS)-0833, 2021)."], "caution": "Some of these results are doubtful; see the notes after them.", "structure": {"cell": {"a": 7.98}, "sites": [["Sr", "6b", 0, 0.5, 0.5], ["Zn", "8c", 0.1866, 0.1866, 0.1866], ["Al", "8c", 0.3674, 0.3674, 0.3674]], "relaxed_in": "r²SCAN", "starting_structure": "a calculated one from the Alexandria database"}, "values": {"sites": {"Sr": {"Vzz_1e21_V_per_m2": -6.73, "asymmetry": 0.0, "isotope": "87Sr", "quadrupole_coupling_size_MHz": 49.6, "highest_NQR_line_MHz": 8.27}, "Zn": {"Vzz_1e21_V_per_m2": -1.68, "asymmetry": 0.0, "isotope": "67Zn", "quadrupole_coupling_size_MHz": 4.96, "highest_NQR_line_MHz": 1.49}, "Al": {"Vzz_1e21_V_per_m2": 0.49, "asymmetry": 0.0, "Vzz_axis": "along ⟨111⟩ (towards a neighbouring Zn)", "isotope": "27Al", "quadrupole_coupling_size_MHz": 1.72, "highest_NQR_line_MHz": 0.517}}}, "ground_state": {"method": "r²SCAN", "program": "dft", "energy_above_hull_meV_per_atom": 64, "magnetic_order": "none"}, "notes_on_the_results": {"notes": ["At Al, a coarser mesh of k-points changes the gradient by 7%.", "Among the atoms of Al, Vzz lies along 4 different directions.", "By Löwdin's projections, Al's p orbital along the axis of Vzz holds 0.84 electrons, and the two across it 0.96 each on average. These counts move charge from anions to cations, so they compare only between sites with like neighbours, and to about 0.03 electron. In our tests an imbalance of under 0.2 electron followed the gradient poorly.", "At Sr and Zn, a coarser mesh of k-points may change the gradient by up to a quarter, or by 0.04 × 10²¹ V/m² where it is small."]}, "run_times": {"this_property": ["r²SCAN single point with electric field gradients, 2 runs (11 atoms): 13 s (7×7×7 k-mesh) and 21 s (9×9×9 k-mesh) on 4 vCPUs (AMD EPYC).", "r²SCAN single point (11 atoms, 7×7×7 k-mesh): 14 s on 4 vCPUs (AMD EPYC).", "Together these used 3.2 vCPU-minutes."]}}